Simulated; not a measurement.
{"formula": "CaSc4O6", "space_group": "Cmcm", "property": "orbital make-up of the electronic states", "method": {"name": "r²SCAN, with Löwdin's projections of the states", "program": "our DFT code", "known_error": "In our tests on 61 crystals, our DFT code and VASP agreed within 0.05 eV on a centre and 1 point on a share nine times in ten, but another choice of orbitals often changes a share by 10 to 60% of itself, and typically moves a centre by 0.1 eV, or by 0.3 for an early metal's d and 0.7 for a metal's p."}, "notes": ["Our DFT code projects the states on free atoms' orbitals, made orthogonal by Löwdin's method, and our own script averages over energy, so counts and shares are approximate.", "A shell's centre is the mean energy of the middle 80% of its filled states, over all its element's atoms, and its marks are the means around their 10% and 90% points. Its count includes its share of the bonds, so a formally empty shell has one too.", "What a shell has below the lowest energy that is counted, as in the 2s bands of N, O and F, is left out, so its count can be short.", "Energies are from the Fermi level, and states are counted down to −12 eV. A shell may have gaps between its marks, so its centre is a mean and needn't be a level. Weight in a distant band can pull a mark far out, and the centre too.", "Densities of states are of both spins, and are converged to about 5%, except beside narrow peaks and in dips. Those at the Fermi level are averaged over about 0.1 eV, so beside a steep edge they take in its tail.", "The rest of the states lies in shells that aren't named, such as most elements' outer s, or in no orbital, as between the atoms. Most metals' empty p shells aren't projected on, so their neighbours' counts and shares take in part of that weight.", "The empty d shell of Ca is projected on for the shares, and not for the counts.", "The d shells of Ca and Sc are wide enough to take in part of the neighbours' states, so their weight in the filled states and at the Fermi level can be too high."], "values": {"filled_shells": {"Sc 3d": {"electrons_per_atom": 1.5, "centre_eV": -5.11, "lower_mark_eV": -7.9, "upper_mark_eV": -0.2}, "O 2p": {"electrons_per_atom": 5.0, "centre_eV": -6.42, "lower_mark_eV": -7.8, "upper_mark_eV": -5.1}}, "states_at_the_fermi_level_per_eV_per_atom": 0.32, "mean_states_per_eV_per_atom_in_ranges_from_the_fermi_level": {"−1.5 to 0 eV": 0.12, "−0.3 to 0 eV": 0.27, "0 to 0.3 eV": 0.33, "0 to 1.5 eV": 0.45}, "shares_at_the_fermi_level_percent": {"Sc 3d": 86, "O 2p": 9, "Ca 3d": 2, "the rest": 2}, "states_at_the_fermi_level_per_eV_per_atom_of_its_element": {"Ca 3d": 0.071, "Sc 3d": 0.76, "O 2p": 0.055}}, "structure": {"cell": {"a": 3.111, "b": 10.363, "c": 15.836}, "sites": [["Ca", "4c", 0, 0.1535, 0.25], ["Sc", "8f", 0, 0.0996, 0.6347], ["Sc", "8f", 0, 0.3634, 0.5438], ["O", "4a", 0, 0, 0], ["O", "4c", 0, 0.8162, 0.25], ["O", "8f", 0, 0.273, 0.0854], ["O", "8f", 0, 0.4627, 0.6586]], "relaxed_in": "r²SCAN", "starting_structure": "a calculated one from the Alexandria database"}, "ground_state": {"method": "r²SCAN", "program": "our DFT code", "energy_above_hull_meV_per_atom": 50, "magnetic_order": "none"}, "notes_on_the_results": {"notes": ["Within 1.5 eV of the Fermi level the density of states, per eV and atom and averaged over about 0.1 eV, is highest (0.81) at +1.35 eV. Within 1.5 eV of the Fermi level it is lowest (0.034) at the lower end of that range."]}, "run_times": {"this_property": ["Our DFT code, r²SCAN single point with density of states, 2 runs (22 atoms, 432 k-points, 2,420-point k-mesh for the density of states): 75 to 78 s each on 16 vCPUs (AMD EPYC).", "Of these, the runs added for the analysis of the shells (methods run: r²SCAN) used 21 vCPU-minutes.", "Of these, the runs added for the analysis of the Fermi level (methods run: r²SCAN) used 20 vCPU-minutes.", "A calculation may also rest on runs that weren't added for it."]}}